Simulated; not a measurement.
{"formula": "Cs4Ag6S5", "space_group": "P31m", "property": "relaxed structure and formation energy", "method": {"name": "r²SCAN+rVV10", "program": "dft"}, "notes": ["A learned potential took the relaxation's first steps, and DFT finished it. No distortion of lower symmetry was looked for, except any that an order of spins or orbitals brings, so the crystal may be unstable against one.", "The hull is built from a list of measured and predicted phases of these elements, in the same method. Most of those were relaxed by a learned potential and then loosely by DFT, which in a few left the potential's cell as it was.", "In our tests the cohesive energies of 22 transition metals missed by 0.4 eV per atom on average, and a compound carries its elements' errors in proportion.", "A label such as Cs1 counts that element's sites, in the structure's order.", "The formation energy is relative to bcc Cs, fcc Ag and orthorhombic S₈.", "Our list of phases has no other structure of this formula, so none was compared.", "r²SCAN+rVV10 puts Cu's and Ag's filled d levels too high, so such a compound's gap is typically 0.6 to 1.1 eV too narrow, and can close."], "values": {"formation_energy_eV_per_atom": -0.671, "energy_above_hull_meV_per_atom": 22, "cohesive_energy_eV_per_atom": 3.17, "band_gap_eV": 2.47, "gap_is_direct": false, "least_direct_gap_eV": 2.73, "density_g_per_cm3": 4.57, "volume_Å3_per_atom": 32.41, "magnetic_order": "none", "dimensions_of_bonding": 3, "is_polar": true, "nearest_neighbours_Å": {"Ag–S": 2.36, "Cs–S": 3.44}, "neighbours": {"Cs1": "6 S (3 at 3.53 and 3 at 4.34 Å), 6 Ag at 4.17 Å and 3 Cs at 4.36 Å [distorted CsS₆ trigonal prism]", "Cs2": "5 S (2 at 3.44, 2 at 3.57 and 1 at 3.67 Å)", "Ag": "2 S at 2.36 and 2.37 Å (178° apart) and 3 Ag (1 at 2.92 and 2 at 3.12 Å)", "S1": "3 Ag at 2.37 Å and 3 Cs at 3.44 Å [SAg₃Cs₃ octahedron, angles 83 to 102°]", "S2": "2 Ag at 2.36 Å (76° apart) and 5 Cs (4 at 3.53 to 3.67 and 1 at 4.34 Å) [distorted SAg₂Cs₅ pentagonal bipyramid]"}, "shortest_distances_of_other_pairs_Å": {"Cs–Ag": 3.77}, "lowest_mixture_of_other_formulas": [{"formula": "Cs2Ag4S3", "space_group": "C2/m", "share_of_atoms": 0.6, "formation_energy_eV_per_atom": -0.616, "structure_is_by_analogy": true}, {"formula": "CsAgS", "space_group": "Cmcm", "share_of_atoms": 0.4, "formation_energy_eV_per_atom": -0.811, "structure_is_by_analogy": true}], "energy_above_that_mixture_meV_per_atom": 22}, "structure": {"cell": {"a": 9.897, "c": 5.731}, "sites": [["Cs", "1a", 0, 0, 0], ["Cs", "3c", 0.3806, 0, 0.3827], ["Ag", "6d", 0.1701, 0.6998, 0.8509], ["S", "2b", "1/3", "2/3", 0.1183], ["S", "3c", 0.7302, 0, 0.5968]], "relaxed_in": "r²SCAN+rVV10", "before_relaxation": {"source": "a calculated one from the Open Quantum Materials Database", "space_group": "P31m", "cell": {"a": 10.201, "c": 5.895}, "sites": [["Cs", "1a", 0, 0, 0], ["Cs", "3c", 0.3853, 0, 0.423], ["Ag", "6d", 0.1696, 0.6979, 0.8911], ["S", "2b", "1/3", "2/3", 0.147], ["S", "3c", 0.7256, 0, 0.6461]]}}, "notes_on_the_results": {"notes": ["No moments survive from a start with parallel spins.", "The band gap is indirect, from A to a point near k = (0.32, 0.32, 0.09). The least direct gap lies at a point near k = (0.31, 0.31, 0.08). Here k is in the reciprocal axes of the conventional cell."], "on_the_method": {"known_error": "On compounds with a large volume per atom in our tests, it missed measured formation enthalpies by 0.06 eV per atom and volumes by 1.7% on average. Its competing phases and elements may have used any of our builds. Put on one zero, their energies agreed within 0.13 meV per atom in nine of ten, but about one magnetic run in fifty ended in another state."}}, "run_times": {"relaxation_and_ground_state": ["The learned potential PET-MAD, first guess at the structure, which DFT may not use (15 atoms): 16 s on 4 vCPUs (AMD EPYC).", "r²SCAN+rVV10 single point (15 atoms, 24 k-points, spin-polarised): 25 s on 4 vCPUs (Intel Xeon).", "r²SCAN+rVV10 single point (15 atoms, 112 k-points): 10 s on 16 vCPUs (Intel Xeon).", "r²SCAN+rVV10 relaxation (15 atoms, 24 k-points, 7 steps): 13 s on 16 vCPUs (Intel Xeon).", "r²SCAN+rVV10 single point with band energies, 4 runs (15 atoms, 24 k-points): from 19 s (bands at 45 k-points) to 98 s (bands at 48 k-points) on 16 vCPUs, summing to 2.8 min.", "Together these used 54 vCPU-minutes."]}}